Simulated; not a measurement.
{"formula": "PrNdH2I4", "space_group": "P-6m2", "property": "relaxed structure and formation energy", "method": {"name": "r²SCAN+rVV10", "program": "our DFT code", "known_error": "On layered crystals in our tests, it missed measured formation enthalpies by 0.08 eV per atom and volumes by 1.9% on average. Its competing phases and elements may have used any of our builds. Put on one zero, their energies agreed within 0.13 meV per atom in nine of ten, but about one magnetic run in fifty ended in another state."}, "notes": ["A learned potential took the relaxation's first steps, and DFT finished it. No distortion of lower symmetry was looked for, except any that an order of spins or orbitals brings, so the crystal may be unstable against one.", "The values with spin–orbit coupling rest on a further run, with no atom moved. All the others leave it out. In our tests on six compounds, our DFT code and VASP differed by 0.01 eV per atom on average in the coupling's effect on the formation energy.", "The hull is built from a list of measured and predicted phases of these elements, in the same method. Most of those were relaxed by a learned potential and then loosely by DFT, which in a few left the potential's cell as it was.", "The formation energy leaves out zero-point energy, which matters with so much hydrogen.", "A label such as H1 counts that element's sites, in the structure's order.", "Our list of phases has no other structure of this formula, so none was compared.", "Pr and Nd are calculated as trivalent, with their 4f electrons held in the core, so those moments and levels are left out. Their PAW files are pslibrary's, regenerated with an added f projector that was set by agreement with VASP.", "Holding 4f in the core leaves false steps in formation energy from one lanthanide to the next. The energy above the hull mostly cancels these steps. A frozen 4f shell overstates the lanthanides' contraction. In our r²SCAN tests against measured cells, insulators' volumes were typically 2% too large with Pr or Nd and 1 to 2% too small with Dy to Tm, against 0.5% too large with Y, La or Lu.", "The gap in r²SCAN+rVV10 is usually too narrow, but the 4f levels that are left out, above all Pr's and Tb's, can really lie inside a wide gap, and make the real one narrower still.", "With spin–orbit coupling a gap in r²SCAN+rVV10 is usually too narrow, so it needn't be nearer the real one than the gap without.", "Its values with spin–orbit coupling are our DFT code's without it, plus the changes that VASP finds in r²SCAN, since our DFT code can't add it with our PAW files that hold 4f electrons in the core."], "values": {"formation_energy_eV_per_atom": -1.443, "energy_above_hull_meV_per_atom": 1, "band_gap_eV": 3.19, "gap_is_direct": false, "least_direct_gap_eV": 3.43, "density_g_per_cm3": 5.74, "volume_Å3_per_atom": 28.74, "magnetic_order_without_4f_moments": "none", "formation_energy_with_spin_orbit_eV_per_atom": -1.426, "band_gap_with_spin_orbit_eV": 3.04, "least_direct_gap_with_spin_orbit_eV": 3.29, "dimensions_of_bonding": 2, "is_polar": false, "nearest_neighbours_Å": {"Nd–H": 2.38, "Pr–H": 2.38, "Nd–I": 3.21, "Pr–I": 3.23}, "neighbours": {"Pr": "3 H at 2.38 Å and 6 I at 3.23 Å [PrH₃I₆ tricapped trigonal prism]", "Nd": "3 H at 2.38 Å and 6 I at 3.21 Å", "H1": "3 Pr at 2.38 Å", "H2": "3 Nd at 2.38 Å", "I1": "3 Nd at 3.21 Å", "I2": "3 Pr at 3.23 Å"}, "lowest_mixture_of_other_formulas": [{"formula": "NdHI2", "space_group": "P6_3/mmc", "share_of_atoms": 0.5, "formation_energy_eV_per_atom": -1.443, "structure_is_from": "OQMD"}, {"formula": "PrHI2", "space_group": "R3m", "share_of_atoms": 0.5, "formation_energy_eV_per_atom": -1.444, "structure_is_from": "OQMD"}], "energy_above_that_mixture_meV_per_atom": 1}, "structure": {"cell": {"a": 4.131, "c": 15.557}, "sites": [["Pr", "1a", 0, 0, 0], ["Nd", "1b", 0, 0, 0.5], ["H", "1c", "1/3", "2/3", 0], ["H", "1f", "2/3", "1/3", 0.5], ["I", "2h", "1/3", "2/3", 0.3614], ["I", "2i", "2/3", "1/3", 0.1402]], "relaxed_in": "r²SCAN+rVV10", "before_relaxation": {"source": "a calculated one from the Open Quantum Materials Database", "space_group": "P-6m2", "cell": {"a": 4.151, "c": 16.5}, "sites": [["Pr", "1a", 0, 0, 0], ["Nd", "1b", 0, 0, 0.5], ["H", "1c", "1/3", "2/3", 0], ["H", "1f", "2/3", "1/3", 0.5], ["I", "2h", "1/3", "2/3", 0.369], ["I", "2i", "2/3", "1/3", 0.1321]]}}, "notes_on_the_results": {"notes": ["Through its 3 H and 6 I, Pr shares faces with 6 Pr. Through its 3 H and 6 I, Nd shares faces with 6 Nd.", "The strongest bonds, judged by their lengths, form layers, and the shortest contact between those is I–I at 4.19 Å.", "The formation energy is relative to double hcp Pr, double hcp Nd, H₂ molecules and solid I₂.", "No moments survive from a start with parallel spins.", "The band gap is indirect, from Γ to a point near k = (0.14, 0.11, 0). The least direct gap lies at a point near k = (0.1, 0, 0). Here k is in the reciprocal axes of the conventional cell.", "In VASP's r²SCAN, the gap with spin–orbit coupling is 3.08 eV, against 3.23 eV without it. Its band edges weren't searched for again with spin–orbit coupling, so its gap with that may be too wide."]}, "run_times": {"relaxation_and_ground_state": ["The learned potential PET-OMat, first guess at the structure, which DFT may not use (8 atoms): 6 s on 4 vCPUs (AMD EPYC).", "Our DFT code, r²SCAN+rVV10 single point (8 atoms, 72 k-points, spin-polarised): 23 s on 4 vCPUs (Intel Xeon).", "Our DFT code, r²SCAN+rVV10 relaxation (8 atoms, 72 k-points, 7 steps): 26 s on 4 vCPUs (Intel Xeon).", "Our DFT code, r²SCAN+rVV10 relaxation (8 atoms, 243 k-points, 4 steps): 18 s on 16 vCPUs (Intel Xeon).", "Our DFT code, r²SCAN+rVV10 single point with band energies, 2 runs (8 atoms, 72 k-points): 14 s (bands at 23 k-points) and 26 s (bands at 47 k-points) on 4 vCPUs (Intel Xeon)."]}}